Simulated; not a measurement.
{"formula": "BaSrInSbO6", "space_group": "F-43m", "property": "elastic stiffness", "method": {"name": "r²SCAN, from the stresses under strains of about 1% with the atoms relaxed, at 0 K", "program": "dft", "known_error": "In our tests of r²SCAN on semiconductors and insulators without moments, the bulk modulus was typically 6% from the measured one (167 crystals), and the shear modulus 4%, mostly too high (57)."}, "notes": ["The constants are the independent ones, in Voigt's notation.", "The first three moduli are a polycrystal's, as Hill's means of Reuss's and Voigt's bounds, and they give the sound speeds and the Debye temperature. The hydrostatic bulk modulus is a single crystal's, in the limit of zero pressure. The minimum conductivity is Cahill's estimate of what vibrations alone would carry in the same solid fully disordered, at high temperature, and isn't the crystal's.", "An elastically stable crystal can still have unstable vibrations.", "The values leave out spin–orbit coupling.", "The remaining notes are on the crystal's structure and ground state.", "The gap of an oxide of Zn, Cd, In or tetravalent Sn in r²SCAN is often half the real one."], "structure": {"cell": {"a": 8.221}, "sites": [["Ba", "4a", 0, 0, 0], ["Sr", "4b", 0.5, 0.5, 0.5], ["In", "4c", 0.25, 0.25, 0.25], ["Sb", "4d", 0.75, 0.75, 0.75], ["O", "24g", 0.5095, 0.25, 0.25]], "relaxed_in": "r²SCAN", "starting_structure": "a calculated one from the Materials Project"}, "values": {"bulk_modulus_GPa": 153, "shear_modulus_GPa": 87.6, "young_modulus_GPa": 221, "poisson_ratio": 0.26, "elastically_stable": true, "elastic_constants_GPa": {"C11": 281, "C12": 88.7, "C44": 82.4}, "density_g_per_cm3": 6.67, "hydrostatic_bulk_modulus_GPa": 153, "bulk_modulus_bounds_GPa": [153, 153], "shear_modulus_bounds_GPa": [87.4, 87.9], "universal_anisotropy_index": 0.03, "bulk_over_shear_modulus": 1.74, "young_moduli_along_x_y_z_GPa": [239, 239, 239], "linear_compressibilities_along_x_y_z_per_TPa": [2.18, 2.18, 2.18], "longitudinal_sound_speed_km_per_s": 6.36, "transverse_sound_speed_km_per_s": 3.63, "mean_sound_speed_km_per_s": 4.03, "debye_temperature_K": 499, "minimum_lattice_thermal_conductivity_W_per_m_K": 1.3}, "ground_state": {"method": "r²SCAN", "program": "dft", "energy_above_hull_meV_per_atom": 24, "magnetic_order": "none"}, "run_times": {"this_property": ["r²SCAN relaxation in a fixed cell for the elastic constants, 3 runs (10 atoms, 5×5×5 k-mesh): from 8 s (1 step) to 36 s (6 steps) on 4 vCPUs, summing to 65 s."]}}